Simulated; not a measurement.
{"formula": "Sc5NbGa6", "space_group": "C2/m", "property": "magnetic moments under pressure", "method": {"name": "r²SCAN, from cells of slightly less and more volume with the shape and atoms relaxed, at 0 K", "program": "dft", "known_error": "In our tests of r²SCAN on three strongly magnetic metals, the net moment's fall with pressure was within 12% of the measured one in two of them, but three times too small in YFe₂, and in 29 crystals whose d ln m/d ln V was 1 or more, another meta-GGA found no magnetic order in half, and typically differed by a factor of two in the rest."}, "caution": "The crystal's structure or ground state is in some doubt; see the notes after the results.", "values": {"log_moment_slope_with_log_volume": 1.24, "hydrostatic_bulk_modulus_GPa": 90.1}, "structure": {"cell": {"a": 14.512, "b": 6.015, "c": 4.984, "beta": 94.26}, "sites": [["Sc", "2a", 0, 0, 0], ["Sc", "4i", 0.1691, 0, 0.6843], ["Sc", "4i", 0.332, 0, 0.319], ["Nb", "2b", 0, 0.5, 0], ["Ga", "4h", 0, 0.2594, 0.5], ["Ga", "8j", 0.16, 0.2553, 0.1828]], "relaxed_in": "r²SCAN", "starting_structure": "a calculated one from the Alexandria database"}, "ground_state": {"method": "r²SCAN", "program": "dft", "energy_above_hull_meV_per_atom": 84, "magnetic_order": "antiferromagnetic", "kind_of_order_is_decided_in_this_method": false}, "notes_on_the_results": {"notes": ["With 2% less and more volume (steps of 0.02 in ln V), and the shape and atoms relaxed, in the same magnetic order, the pressure changes by +1.87 and −1.73 GPa, which is a bulk modulus of 90.1 GPa. Each 1% of volume changes a by 0.35%, b by 0.40% and c by 0.27%, and the angles too.", "The integral of the spin density's size, which is 0.16 μB per atom, changes by −2.28% when squeezed and by +2.68% when stretched, so d ln m/d ln V is 1.24.", "The remaining notes are on the crystal's structure and ground state.", "The magnetic order is undecided, since the lowest states are too close to rank with confidence. DFT often gives a metal weak moments that the real one lacks, so this one's may not be real."]}, "run_times": {"this_property": ["r²SCAN relaxation in a fixed cell, 7 runs (24 atoms, 225 k-points, spin-polarised): from 32 s (1 step) to 2.7 min (4 steps) on 16 vCPUs, summing to 8.2 min."]}}